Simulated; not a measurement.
{"formula": "In2AsP", "space_group": "R3m", "property": "vacancy", "of": {"defect": "As vacancy", "charge": 0}, "method": {"name": "r²SCAN+rVV10 supercell, relaxed in a fixed cell", "program": "dft", "known_error": "In 25 pure metals the vacancy's energy was 0.3 eV from the measured one on average and up to 1.1 eV off, and five vacancies other than O's in compounds with a gap were 0.2 to 1.1 eV too low; no alloy or metallic compound was checked, and of magnetic compounds only two oxides, whose O vacancies were 0.3 and 0.9 eV too high."}, "notes": ["It is in a supercell of 64 atoms that repeats every 12.0 Å.", "In the compound the chemical potential of As is at most its element's, and wherever it is lower, the vacancy costs less by as much.", "This functional tends to spread electrons that may really be localised, with a distortion and a deep level, and no starting structure was made to localise one.", "Only the neutral defect was calculated, though in a crystal with a gap a charged one may cost less."], "caution": "Some of these results are doubtful; see the notes after them.", "values": {"formation_energy_with_its_atom_put_in_its_element_eV": 2.67, "the_same_with_no_atom_moved_eV": 2.94, "element_as": "grey As (space group R-3m)", "change_of_net_moment_muB": null}, "structure": {"cell": {"a": 4.23, "c": 20.728}, "sites": [["In", "3a", 0, 0, 0], ["In", "3a", 0, 0, 0.4955], ["As", "3a", 0, 0, 0.6224], ["P", "3a", 0, 0, 0.1231]], "relaxed_in": "r²SCAN+rVV10", "starting_structure": "a calculated one from the Alexandria database"}, "ground_state": {"method": "r²SCAN+rVV10", "program": "dft", "energy_above_hull_meV_per_atom": 6, "magnetic_order": "none"}, "notes_on_the_results": {"notes": ["In the unrelaxed cell, electrons or holes crowd the bands, for which our own rough estimate has taken 0.39 eV off. Without such corrections, relaxing gains 0.49 eV.", "Relaxing moves the nearest atoms: 4 In by between 0.45 Å inwards and 0.36 Å outwards. The distances that shorten by 0.4 Å or more, to under 3.6 Å, are 3 In–In from 4.23 to 3.43 Å.", "It has no moment in this cell, where both spins share an odd number of electrons equally, though a lone vacancy would have at least one unpaired. The crystal's gap in r²SCAN+rVV10 is 0.52 eV, and the vacancy leaves 1.0 electrons in the conduction band or near it. Electrons or holes crowd the band of so small a cell, and an estimate of that, 0.25 eV, has been taken off the energy. Even so, the vacancy's energy can lie 0.5 eV from a lone one's.", "A learned potential (PET-OMat) gave DFT its first guess, and found no other low minimum by pushing the atoms around this vacancy. From the undistorted crystal, DFT reached the same energy.", "The remaining notes are on the crystal's structure and ground state.", "At its size, the gap in r²SCAN+rVV10 is typically 20 to 40% too narrow, by our tests, and can be under half the real one."]}, "run_times": {"this_property": ["The learned potential PET-OMat, relaxations of a supercell with a vacancy (63 atoms, 1 defect position): 47 s on 16 vCPUs (AMD EPYC).", "r²SCAN+rVV10 relaxation in a fixed cell, 5 runs (2×2×2 k-mesh): from 40 s (63 atoms, spin-polarised, 2 steps) to 74 s (63 atoms, 10 steps) on 16 vCPUs (AMD EPYC), summing to 4.4 min.", "r²SCAN+rVV10 single point, 7 runs (63 atoms, spin-polarised): from 35 s (2×2×2 k-mesh) to 2.0 min (32 k-points) on 16 vCPUs (AMD EPYC), summing to 7.7 min.", "r²SCAN+rVV10 single point, 2 runs (4 atoms): 8 s (128 k-points) and 12 s (512 k-points) on 4 vCPUs (AMD EPYC).", "Together these used 3.5 vCPU-hours.", "Its runs, timed or not, include those on the perfect crystal, but not any shared ones behind its element's energy."]}}